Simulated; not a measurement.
{"formula": "LiVCl4", "space_group": "P-1", "property": "band gap", "method": {"name": "HSE06, without phonons or spin–orbit coupling", "program": "dft", "known_error": "In our tests on 44 magnetic insulators of 3d metals, HSE06 missed the measured gap, mostly an edge of absorption, by 0.7 eV on average, and was usually too wide."}, "notes": ["Whether the gap is direct is judged in the zone of the magnetic cell, which is twice as large as the crystal's primitive cell and folds its bands.", "Excitations within a partly filled d shell can absorb light far below this gap.", "The remaining notes are on the crystal's structure and ground state.", "The crystal's structure is within 0.1 Å of space group C2/m.", "r²SCAN+U+rVV10 can choose the wrong magnetic order, or give one to a crystal that really has none.", "With a U, an order of the d orbitals can distort a crystal far more than it really does."], "structure": {"cell": {"a": 3.543, "b": 6.184, "c": 6.704, "alpha": 62.83, "beta": 75.11, "gamma": 89.81}, "sites": [["Li", "1a", 0, 0, 0], ["V", "1e", 0.5, 0.5, 0], ["Cl", "2i", 0.1246, 0.7707, 0.7583], ["Cl", "2i", 0.3928, 0.7019, 0.2263]], "relaxed_in": "r²SCAN+U+rVV10 (U = 1 eV on V)", "starting_structure": "a calculated one from the Alexandria database"}, "values": {"band_gap_eV": 2.72, "gap_type": "direct", "least_direct_gap_eV": 2.72, "sizes_of_the_largest_moments_within_atomic_spheres_μB": {"V": 1.73}}, "ground_state": {"method": "r²SCAN+U+rVV10", "program": "dft", "energy_above_hull_meV_per_atom": 10, "band_gap_eV": 1.38, "magnetic_order": "antiferromagnetic"}, "notes_on_the_results": {"notes": ["The remaining notes are on the crystal's structure and ground state.", "The crystal's relaxation began in space group C2/m with 6 atoms in the primitive cell, and didn't keep that symmetry."]}, "run_times": {"this_property": ["HSE06 single point with band energies (12 atoms, 36 k-points, bands at 7 k-points, spin-polarised): 22 s on 16 vCPUs (AMD EPYC)."]}}